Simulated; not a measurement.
{"formula": "Ca2Sc3Sb4", "space_group": "P2_1/c", "property": "magnetic moments under pressure", "method": {"name": "r²SCAN+rVV10, from cells of slightly less and more volume with the shape and atoms relaxed, at 0 K", "program": "dft", "known_error": "In our tests of r²SCAN on three strongly magnetic metals, the net moment's fall with pressure was within 12% of the measured one in two of them, but three times too small in YFe₂, and in 29 crystals whose d ln m/d ln V was 1 or more, another meta-GGA found no magnetic order in half, and typically differed by a factor of two in the rest."}, "notes": ["The values leave out spin–orbit coupling."], "caution": "The crystal's structure or ground state is in some doubt; see the notes after the results.", "structure": {"cell": {"a": 8.03, "b": 7.952, "c": 7.919, "beta": 113.73}, "sites": [["Ca", "4e", 0.3111, 0.177, 0.4545], ["Sc", "2a", 0, 0, 0], ["Sc", "4e", 0.2502, 0.6468, 0.2565], ["Sb", "4e", 0.0009, 0.6513, 0.853], ["Sb", "4e", 0.4043, 0.547, 0.6675]], "relaxed_in": "r²SCAN+rVV10", "starting_structure": "a guess, made by putting other elements into another crystal's structure, and relaxing or resizing it with learned potentials"}, "values": {"log_moment_slope_with_log_volume": 1.09, "hydrostatic_bulk_modulus_GPa": 60.6}, "ground_state": {"method": "r²SCAN+rVV10", "program": "dft", "energy_above_hull_meV_per_atom": 3, "magnetic_order": "ferromagnetic"}, "notes_on_the_results": {"notes": ["With 2% less and more volume (steps of 0.02 in ln V), and the shape and atoms relaxed, in the same magnetic order, the pressure changes by +1.26 and −1.16 GPa, which is a bulk modulus of 60.6 GPa. Each 1% of volume changes a by 0.35%, b by 0.34% and c by 0.38%, and the angles too.", "The integral of the spin density's size, which is 0.13 μB per atom, changes by −2.44% when squeezed and by +1.91% when stretched, so d ln m/d ln V is 1.09. The net moment changes by −0.022 and +0.016 μB per formula unit.", "The remaining notes are on the crystal's structure and ground state.", "DFT often gives a metal weak moments that the real one lacks, so this one's may not be real."]}, "run_times": {"this_property": ["r²SCAN+rVV10 relaxation in a fixed cell, 7 runs (18 atoms, 192 k-points, spin-polarised): from 45 s (3 steps) to 4.2 min (4 steps) on 16 vCPUs, summing to 19 min."]}}